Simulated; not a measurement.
{"formula": "NiPtS4", "space_group": "P2/m", "property": "one free layer's structure and bands, and the energy to peel it off the crystal", "method": {"name": "r²SCAN+rVV10, with HSE06 for the gap that is marked so", "program": "dft", "known_error": "In our tests its exfoliation energies lay within the wide scatter of measurements for three crystals and 35% under the one measurement for a fourth, the gaps of 11 monolayers were on average a fifth narrower than tunnelling spectra give on a substrate (which itself narrows them), and the ionisation energies of three dichalcogenides were within 0.15 eV of the usual values on a substrate, so that with the narrow gaps their affinities came out 0.4 to 0.6 eV too large, while wide-gap BN's ionisation energy was 1.5 eV too small. Those tests were all without HSE06."}, "notes": ["X lies along the layer's a, and Y along its b.", "The layer's other figures leave out spin–orbit coupling.", "The shortest contact between the crystal's layers is S–S.", "The layer was relaxed with about 14 Å of vacuum between its images, keeping its symmetry, and wasn't tested for distortions or unstable vibrations. Its cell is converged to about 0.3% by its stress, with any steps made between relaxations in fixed cells.", "The space group and the ground state are the bulk crystal's, as are the sizes of the errors in the later notes, though their warnings about the method hold for the layer too."], "caution": "Some of these results are doubtful; see the notes after them.", "values": {"exfoliation_energy_meV_per_Å2": 20.0, "exfoliation_energy_meV_per_atom": 68, "exfoliation_energy_from_a_better_stacking_meV_per_Å2": 21.5, "layer_band_gap_eV": 0.86, "layer_gap_is_direct": null, "layer_least_direct_gap_eV": 0.93, "layer_least_direct_gap_at": "Y", "layer_band_gap_hse06_eV": 1.32, "layer_band_gap_with_spin_orbit_eV": 0.81, "layer_ionisation_energy_eV": 6.42, "layer_electron_affinity_eV": 5.56, "layer_magnetic_order": "none", "layer_thickness_between_outermost_nuclei_Å": 2.48, "layer_strain_when_freed_percent": {"least": -0.2, "greatest": -0.1}, "layer_spacing_in_the_crystal_Å": 5.49, "shortest_contact_between_layers_Å": 3.56}, "structure": {"free_layer": {"layer_group_in_its_standard_setting": "p2/m11", "cell": {"a": 3.418, "b": 5.924, "gamma": 90.0}, "columns": ["element", "x", "y", "height_Å"], "atoms": [["Ni", 0.0, 0.0, 0.0], ["Pt", 0.5, 0.5, 0.0], ["S", 0.0, 0.3196, -1.242], ["S", 0.5, 0.8463, -1.19], ["S", 0.5, 0.1537, 1.19], ["S", 0.0, 0.6804, 1.242]], "relaxed_in": "r²SCAN+rVV10"}, "bulk_crystal": {"cell": {"a": 5.929, "b": 3.426, "c": 5.8, "beta": 108.96}, "sites": [["Ni", "1a", 0, 0, 0], ["Pt", "1e", 0.5, 0.5, 0], ["S", "2m", 0.2484, 0, 0.7742], ["S", "2n", 0.2226, 0.5, 0.2168]], "relaxed_in": "r²SCAN+rVV10", "starting_structure": "a calculated one from the Alexandria database"}}, "ground_state": {"method": "r²SCAN+rVV10", "program": "dft", "energy_above_hull_meV_per_atom": 84, "magnetic_order": "none"}, "notes_on_the_results": {"notes": ["By an estimate from runs of rigid layers, the crystal would gain 1.6 meV/Å² by sliding its layers to another stacking.", "The layer's gap comes out indirect, with its valence top at Γ and its conduction bottom at Y, but by under 0.1 eV, too little for the method to settle.", "In HSE06, by the DFT code, at the same positions and without spin–orbit coupling, the layer's gap is 1.32 eV, indirect by 0.16 eV. The crystal's gap in HSE06 is 0.42 eV.", "In the DFT code's r²SCAN+rVV10, the layer's gap is 0.81 eV with spin–orbit coupling and 0.86 eV without.", "The remaining notes are on the crystal's structure and ground state.", "The ground state's bands, in r²SCAN+rVV10, touch or overlap only slightly, and that functional can close a real gap."]}, "run_times": {"this_property": ["r²SCAN+rVV10 single point, 9 runs (6 atoms, 1,920 k-points): 12 to 26 s each on 16 vCPUs (AMD EPYC), summing to 2.7 min.", "r²SCAN+rVV10 single point, 3 runs (6 atoms, cell with vacuum): from 10 s (54 k-points) to 22 s (160 k-points) on 4 vCPUs (AMD EPYC), summing to 42 s.", "r²SCAN+rVV10 relaxation in a fixed cell, 4 runs (6 atoms, 160 k-points, cell with vacuum, 4 steps): 11 to 13 s each on 16 vCPUs (AMD EPYC), summing to 47 s.", "r²SCAN+rVV10 single point with band energies, 2 runs (6 atoms, 54 k-points, bands at 114 k-points, cell with vacuum): 8 to 11 s each on 16 vCPUs (AMD EPYC).", "r²SCAN+rVV10 single point with band energies, 4 runs (6 atoms, 54 k-points, cell with vacuum): from 16 s (bands at 29 k-points) to 19 s (bands at 46 k-points) on 4 vCPUs (AMD EPYC), summing to 70 s.", "HSE06 single point with band energies (6 atoms, 70 k-points, bands at 6 k-points): 26 s on 32 vCPUs (AMD EPYC).", "HSE06 single point with band energies, 2 runs (6 atoms, 128 k-points): 16 s (bands at 2 k-points) and 16 s (bands at 5 k-points) on 16 vCPUs (AMD EPYC).", "HSE06 single point (6 atoms, 70 k-points): 18 s on 32 vCPUs (AMD EPYC).", "HSE06 single point (6 atoms, 128 k-points): 13 s on 16 vCPUs (AMD EPYC).", "r²SCAN+rVV10+SOC single point with band energies (6 atoms, 36 k-points, bands at 13 k-points, cell with vacuum): 10 s on 16 vCPUs (AMD EPYC).", "Together these used 1.8 vCPU-hours."]}}